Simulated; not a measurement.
{"formula": "LaMgPd2P2", "space_group": "P-3m1", "property": "electric field gradients and quadrupole couplings", "method": {"name": "r²SCAN", "program": "dft", "known_error": "In our tests on 74 crystals, 83 quadrupole couplings of various elements lay typically 10% from the measured ones, and within 25% four times in five, though small ones can be far off."}, "notes": ["The gradients are for atoms at rest. Vzz is the tensor's principal value of largest size. A coupling is the size of eQVzz/h, for the isotope's tabulated quadrupole moment Q (Stone, IAEA, INDC(NDS)-0833, 2021)."], "caution": "Some of these results are doubtful; see the notes after them.", "values": {"sites": {"La": {"Vzz_1e21_V_per_m2": 0.67, "asymmetry": 0.0, "Vzz_axis": "along c", "isotope": "139La", "quadrupole_coupling_size_MHz": 3.34, "highest_NQR_line_MHz": 0.716}, "Mg": {"Vzz_1e21_V_per_m2": 0.25, "asymmetry": 0.0, "isotope": "25Mg", "quadrupole_coupling_size_MHz": 1.21, "highest_NQR_line_MHz": 0.364}, "Pd": {"Vzz_1e21_V_per_m2": null}, "P": {"Vzz_1e21_V_per_m2": -1.45, "asymmetry": 0.0}}}, "structure": {"cell": {"a": 4.147, "c": 7.432}, "sites": [["La", "1a", 0, 0, 0], ["Mg", "1b", 0, 0, 0.5], ["Pd", "2d", "1/3", "2/3", 0.3047], ["P", "2d", "1/3", "2/3", 0.7386]], "relaxed_in": "r²SCAN", "starting_structure": "a calculated one from the Alexandria database"}, "ground_state": {"method": "r²SCAN", "program": "dft", "energy_above_hull_meV_per_atom": 35, "magnetic_order": "none"}, "notes_on_the_results": {"notes": ["In 10²¹ V/m², Vzz comes out as +9.69 (asymmetry 0.00) at Pd. That isn't given as a value, since it's what is left of large parts that cancel, on which our codes have disagreed.", "At Mg and P, a coarser mesh of k-points may change the gradient by up to a quarter, or by 0.04 × 10²¹ V/m² where it is small."]}, "run_times": {"this_property": ["r²SCAN single point with electric field gradients (6 atoms, 4,400 k-points): 11 s on 16 vCPUs (AMD EPYC).", "r²SCAN single point with electric field gradients (6 atoms, 1,944 k-points): 22 s on 4 vCPUs (AMD EPYC).", "Together these used 4.4 vCPU-minutes."]}}